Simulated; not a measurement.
{"formula": "SrCu2O4", "space_group": "I4_1/a", "property": "point defect", "of": {"defect": "N on O's site"}, "method": {"name": "HSE06 supercell at one k-point, with the atoms held where r²SCAN left them after a search in PBEsol, and corrected for its size", "program": "VASP 6.6.1, with our DFT code for the band gap and the permittivities, and pydefect 0.10.1 for the correction"}, "notes": ["Charges from +3 to −1 were calculated, in a supercell of 70 atoms whose images lie 9.5 Å apart. There, at one mean-value k-point, away from Γ, VASP relaxed 19 defect structures with PBEsol, and then, with r²SCAN, the best at each charge that the defect held. A relaxation stops, often at its first step in the second functional, once it is predicted to gain under 4 meV more in the first or 8 meV in the second, and that gain is counted. One that runs out of steps may have up to 50 meV left. The size correction (after Kumagai and Oba) uses a static permittivity of 9.6 to 14.7 by axis.", "Each charge's spin was chosen at a k-point that splits degenerate levels, and in PBEsol unless another came close there, so a higher one may be the true one. Only the nearest neighbours are listed, so longer bonds may be left out.", "The remaining notes are on the crystal's structure and ground state.", "In our tests on oxides and fluorides of Cu or Ag that is beyond divalent, the gap in r²SCAN was typically 45 to 65% narrower than HSE06's, which may itself be too wide."], "caution": "Some of these results are doubtful; see the notes after them.", "structure": {"origin_choice": 2, "cell": {"a": 5.954, "c": 9.464}, "sites": [["Sr", "4a", 0, 0.25, 0.125], ["Cu", "8d", 0, 0, 0.5], ["O", "16f", 0.1426, 0.0103, 0.3283]], "relaxed_in": "r²SCAN", "starting_structure": "a calculated one, made by putting other elements into a structure from the Materials Project or the Crystallography Open Database and relaxing it with the learned potential PET-OMat"}, "values": {"host_band_gap_eV": 2.31, "stable_charges": [2, 1, 0], "transition_levels": [{"charges": "+2/+1", "above_valence_band_eV": 0.69, "below_conduction_band_eV": 1.62}, {"charges": "+1/0", "above_valence_band_eV": 1.5, "below_conduction_band_eV": 0.81}]}, "ground_state": {"method": "r²SCAN", "program": "our DFT code", "energy_above_hull_meV_per_atom": 0, "magnetic_order": "none"}, "notes_on_the_results": {"notes": ["VASP then ran HSE06 on four of the defect's structures and on the perfect cell, with the atoms held. Those are the states that were stable in r²SCAN or might become so, and the hybrid hasn't tested any other charge. The valence-band top is the perfect cell's highest level, moved by r²SCAN's step from its k-point to the true top, and the gap of 2.3 eV is HSE06's by our DFT code.", "As the Fermi level rises through the gap, the defect's charge goes from +2 to +1, then 0. (+2/+1) lies 0.69 eV above the valence-band top and 1.62 eV below the conduction-band bottom. (+1/0) lies 1.50 eV above the valence-band top and 0.81 eV below the conduction-band bottom. No negative state was found to be stable in the gap (though the crossing (0/−1) lies only 0.16 eV inside the conduction band).", "Counting from the valence-band top, the study from r²SCAN's energies, in the same gap, has (+2/0) at 1.06 eV.", "At a charge of 0, with one unpaired electron and 69% of the atoms' spin on one N, it has 2 Cu at 1.83 Å and 2 Sr at 2.66 to 2.72 Å, where O had 2 Cu at 1.83 Å and 2 Sr at 2.54 to 2.60 Å. At a charge of +1, with two unpaired electrons and 52% of the atoms' spin on one Cu and one N, it has 1 O at 1.26 Å, 2 Cu at 1.85 to 1.91 Å and 1 Sr at 2.72 Å, where O had 2 Cu at 1.83 Å and 2 Sr at 2.54 to 2.60 Å (of which 1 Sr is now 3.14 Å away), and lies 0.3 Å off the site, and one O atom has moved 1.7 Å towards the defect's site. At a charge of +2, with one unpaired electron and 50% of the atoms' spin on one N, it has 1 O at 1.28 Å, 1 Cu at 1.78 Å and 1 Sr at 2.58 Å, where O had 2 Cu at 1.83 Å and 2 Sr at 2.54 to 2.60 Å (of which 1 Sr is now 2.80 Å away and 1 Cu is now 3.01 Å away), and lies 1.1 Å off the site, and one O atom has moved 0.8 Å towards the defect's site.", "At a charge of +2, HSE06 leaves a force of 1.0 eV/Å, net of any in the perfect cell, on an atom, so that state might gain up to some tenths of an eV by relaxing.", "Not every starting structure settled in the search for a distortion that traps a hole at a charge of −1, so a lower state at a charge of 0 may have been missed."], "on_the_method": {"known_error": "Only two deep acceptors' levels were checked, which were 0.06 and 0.13 eV deeper than measured."}}, "run_times": {"this_property": ["Our DFT code, r²SCAN single point (14 atoms, 4×4×4 k-mesh): 5 s on 4 vCPUs (Intel Xeon 6975P-C).", "Our DFT code, HSE06 single point with band energies (14 atoms, 5×5×5 k-mesh, bands at 1 k-point): 53 s on 16 vCPUs (Intel Xeon).", "Our DFT code, r²SCAN single point with band energies (14 atoms, 5×5×5 k-mesh, bands at 4 k-points): 5 s on 4 vCPUs (AMD EPYC).", "Our DFT code, r²SCAN DFPT Γ-point phonons, permittivity and Born charges with their ground state (14 atoms, 128 k-points, further k-points of its own for the field's response): 48 s on 16 vCPUs (Intel Xeon).", "pydefect, finite-size charge corrections, 23 runs: 1 to 3 s each on 4 vCPUs (AMD EPYC), summing to 46 s.", "Its runs, timed or not, include those on the perfect crystal, and the semilocal search for the defect's structures."]}}